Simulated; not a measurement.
{"formula": "YBiV2O8", "space_group": "I-4m2", "property": "vacancy", "of": {"defect": "O vacancy", "site": ["O", "8i", 0.1795, 0, 0.6749], "charge": 0}, "method": {"name": "r²SCAN supercell, relaxed in a fixed cell", "program": "dft", "known_error": "In 25 pure metals the vacancy's energy was 0.3 eV from the measured one on average and up to 1.1 eV off, and O's in twelve oxides 0.8 eV and up to 1.9; no alloy or metallic compound was checked, and of magnetic compounds only two oxides, whose O vacancies were 0.3 and 0.9 eV too high."}, "notes": ["It is in a supercell of 72 atoms that repeats every 10.2 Å.", "In the compound the chemical potential of O is at most its element's, and wherever it is lower, the vacancy costs less by as much.", "Only the neutral defect was calculated, though in a crystal with a gap a charged one may cost less.", "An element's sites are numbered in the order in which the structure lists them.", "The values leave out spin–orbit coupling."], "structure": {"cell": {"a": 7.219, "c": 6.362}, "sites": [["Y", "2a", 0, 0, 0], ["Bi", "2c", 0, 0.5, 0.25], ["V", "2b", 0, 0, 0.5], ["V", "2d", 0, 0.5, 0.75], ["O", "8i", 0.1795, 0, 0.6749], ["O", "8i", 0.3148, 0, 0.0816]], "relaxed_in": "r²SCAN", "starting_structure": "a calculated one from the Materials Project"}, "values": {"formation_energy_with_its_atom_put_in_its_element_eV": 4.99, "the_same_with_no_atom_moved_eV": 5.49, "element_as": "O₂ molecules", "change_of_net_moment_muB": 0.0}, "ground_state": {"method": "r²SCAN", "program": "dft", "energy_above_hull_meV_per_atom": 5, "magnetic_order": "none"}, "notes_on_the_results": {"notes": ["Of the sites that DFT relaxed, the cheapest is O1.", "Relaxing moves the nearest atom, V, by 0.12 Å inwards. The only distance that shortens by 0.4 Å or more, to under 3.6 Å, is Bi–V, from 3.94 to 3.26 Å.", "The crystal's gap in r²SCAN is 3.06 eV, and the vacancy leaves 2.0 electrons in it, about 1.5 eV above the valence band.", "A learned potential (PET-OMat) gave DFT its first guesses, and found no other low minimum by pushing the atoms around this vacancy. From the undistorted crystal, DFT reached the same energy. Also relaxed: O2, 0.24 eV higher (its largest move is O's 0.19 Å and its highest filled level lies about 1.8 eV above the valence band).", "The remaining notes are on the crystal's structure and ground state.", "Without spin–orbit coupling, a wide gap in r²SCAN of an oxide of Bi is typically within about 10% of the measured edge of absorption."]}, "run_times": {"this_property": ["The learned potential PET-OMat, relaxations of a supercell with a vacancy (71 atoms, 2 defect positions): 2.3 min on 16 vCPUs (AMD EPYC).", "r²SCAN relaxation in a fixed cell, 4 runs (9 k-points): from 21 s (72 atoms, 6 steps) to 38 s (71 atoms, 11 steps) on 16 vCPUs (AMD EPYC), summing to 2.0 min.", "r²SCAN single point, 9 runs (71 atoms): from 11 s (9 k-points) to 54 s (9 k-points, spin-polarised) on 16 vCPUs, summing to 4.8 min.", "r²SCAN single point, 2 runs (12 atoms): 6 s (96 k-points) and 6 s (54 k-points) on 4 vCPUs (AMD EPYC).", "Together these used 2.4 vCPU-hours.", "Its runs, timed or not, include those on the perfect crystal, but not any shared ones behind its element's energy."]}}